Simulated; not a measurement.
{"formula": "Y3InGa3", "space_group": "C2/m", "property": "relaxed structure and formation energy", "method": {"name": "r²SCAN", "program": "dft", "known_error": "On alloys and other crystals with few anions or none in our tests, it missed measured formation enthalpies by 0.05 eV per atom and volumes by 1.5% on average. Its competing phases and elements may have used any of our builds. Put on one zero, their energies agreed within 0.13 meV per atom in nine of ten, but about one magnetic run in fifty ended in another state."}, "notes": ["A learned potential took the relaxation's first steps, and DFT finished it. No distortion of lower symmetry was looked for, except any that an order of spins or orbitals brings, so the crystal may be unstable against one.", "In our tests the cohesive energies of 22 transition metals missed by 0.4 eV per atom on average, and a compound carries its elements' errors in proportion.", "The states at the Fermi level are averaged over about 0.1 eV.", "A label such as Y1 counts that element's sites, in the structure's order.", "The formation energy is relative to hcp Y (ferromagnetic in r²SCAN, unlike the real metal; the moments lower that metal by about 40 meV per Y atom), tetragonal In and α-Ga.", "Our list of phases has no other structure of this formula, so none was compared."], "values": {"formation_energy_eV_per_atom": -0.702, "energy_above_hull_meV_per_atom": 53, "cohesive_energy_eV_per_atom": 4.03, "band_gap_eV": 0.0, "states_at_fermi_level_per_eV_per_atom": 0.48, "unenhanced_sommerfeld_coefficient_mJ_per_K2_per_mol_of_atoms": 1.12, "density_g_per_cm3": 6.0, "volume_Å3_per_atom": 23.36, "magnetic_order": "antiferromagnetic", "kind_of_order_is_decided_in_this_method": false, "net_moment_μB_per_formula_unit": 0.0, "dimensions_of_bonding": 3, "is_polar": false, "nearest_neighbours_Å": {"Ga–Ga": 2.53, "In–Ga": 2.7, "Y–Ga": 3.02}, "neighbours": {"Y1": "6 Ga (2 at 3.07, 2 at 3.08 and 2 at 3.27 Å), 4 In (2 at 3.21, 1 at 3.25 and 1 at 3.58 Å) and 4 Y (1 at 3.78, 2 at 3.80 and 1 at 3.82 Å)", "Y2": "7 Ga at 3.02 to 3.25 Å and 8 Y at 3.66 to 3.95 Å", "Y3": "6 Ga at 3.03 to 3.26 Å, 2 In at 3.33 Å and 6 Y at 3.66 to 3.81 Å", "In": "4 Ga (2 at 2.70, 1 at 2.79 and 1 at 2.88 Å) and 6 Y at 3.21 to 3.58 Å", "Ga1": "1 Ga at 2.53 Å, 3 In (2 at 2.70 and 1 at 2.88 Å) and 5 Y (2 at 3.08, 1 at 3.15 and 2 at 3.27 Å)", "Ga2": "2 Ga at 2.59 and 2.60 Å (99° apart) and 7 Y at 3.03 to 3.25 Å", "Ga3": "1 Ga at 2.60 Å, 1 In at 2.79 Å and 7 Y at 3.02 to 3.26 Å"}, "shortest_distances_of_other_pairs_Å": {"In–In": 3.64}, "lowest_mixture_of_other_formulas": [{"formula": "Y2InGa2", "space_group": "P4/mbm", "share_of_atoms": 0.714, "formation_energy_eV_per_atom": -0.751, "structure_is_from": "OQMD"}, {"formula": "YGa", "space_group": "Cmcm", "share_of_atoms": 0.286, "formation_energy_eV_per_atom": -0.764, "structure_is_from": "the Materials Project"}], "energy_above_that_mixture_meV_per_atom": 53}, "structure": {"cell": {"a": 11.108, "b": 4.394, "c": 14.24, "beta": 109.79}, "sites": [["Y", "4i", 0.0132, 0, 0.3697], ["Y", "4i", 0.1071, 0, 0.9249], ["Y", "4i", 0.2357, 0, 0.2194], ["In", "4i", 0.2674, 0, 0.6057], ["Ga", "4i", 0.3811, 0, 0.4512], ["Ga", "4i", 0.3921, 0, 0.9267], ["Ga", "4i", 0.4809, 0, 0.7793]], "relaxed_in": "r²SCAN", "before_relaxation": {"source": "a calculated one from the Alexandria database", "space_group": "C2/m", "cell": {"a": 11.154, "b": 4.429, "c": 14.243, "beta": 109.57}, "sites": [["Y", "4i", 0.0119, 0, 0.3693], ["Y", "4i", 0.1092, 0, 0.9267], ["Y", "4i", 0.2335, 0, 0.2183], ["In", "4i", 0.27, 0, 0.6079], ["Ga", "4i", 0.38, 0, 0.45], ["Ga", "4i", 0.3913, 0, 0.9259], ["Ga", "4i", 0.4878, 0, 0.7804]]}}, "notes_on_the_results": {"notes": ["The hull is built from a list of measured and predicted phases of these elements, in the same method. Most of those were relaxed by a learned potential and then loosely by DFT, which in a few left the potential's cell as it was. Unlike the crystal, the competing phases and elements weren't searched for opposed orders of spins that no one atom holds, which could lower some of them.", "The magnetic order is undecided, since the lowest states are too close to rank with confidence. Each spin is spread over several atoms or lies between them. The spin density's absolute value adds up to 1.08 μB per formula unit, and the moments within atomic spheres, without their signs, to 0.35. The state that counts as parallel spins has a net moment of 1.14 μB per formula unit. DFT often gives a metal weak moments that the real one lacks, so this one's may not be real."]}, "run_times": {"relaxation_and_ground_state": ["The learned potential PET-MAD, first guess at the structure, which DFT may not use (14 atoms): 14 s on 4 vCPUs (AMD EPYC).", "r²SCAN single point, 2 runs (14 atoms): 17 s (120 k-points, light settings) and 23 s (36 k-points, spin-polarised) on 4 vCPUs (AMD EPYC).", "r²SCAN single point, 16 runs (spin-polarised): from 14 s (14 atoms, 120 k-points, light settings) to 2.8 min (28 atoms, 60 k-points, light settings) on 16 vCPUs, summing to 19 min.", "r²SCAN relaxation (14 atoms, 144 k-points, spin-polarised, 6 steps): 36 s on 16 vCPUs (AMD EPYC).", "r²SCAN single point, 23 runs (spin-polarised): from 25 s (14 atoms, 72 k-points, light settings) to 12 min (14 atoms, 288 k-points) on 4 vCPUs (Intel Xeon), summing to 56 min.", "r²SCAN single point, 6 runs (28 atoms, spin-polarised): from 78 s (192 k-points) to 12 min (480 k-points) on 16 vCPUs (Intel Xeon), summing to 28 min.", "r²SCAN relaxation (28 atoms, 192 k-points, spin-polarised, 6 steps): 3.1 min on 16 vCPUs (Intel Xeon).", "r²SCAN single point with band energies (28 atoms, 192 k-points, bands at 114 k-points, spin-polarised): 19 min on 16 vCPUs (Intel Xeon).", "Together these used 23 vCPU-hours."]}}